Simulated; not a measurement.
{"property": "hyperfine couplings of a paramagnetic defect, as ESR and ENDOR would see them", "host": "α-Al₂O₃", "formula": "Al2O3", "defect": "Ca on a site of Al next to an interstitial H", "symbol": "Ca_Al–H_i", "charge": 1, "spin_S": "1/2", "method": "Every coupling is calculated by DFT, and not measured, in the plane-wave PAW program VASP 6.6.1 (a patched build), with the tensors as in Szász, Hornos, Marsman and Gali (Phys. Rev. B 88, 075202). Each is under its method's name: the screened hybrid HSE06; DD-PBE0, an unscreened hybrid with a share of 1/ε∞ = 0.322 of exact exchange (with ε∞ from r²SCAN in our DFT code); the meta-GGA r²SCAN; or the GGA PBEsol. With less exact exchange a trapped carrier tends to spread further. The cell has 190 sites, on r²SCAN's lattice from our DFT code, with the Γ point alone, a cutoff of 400 eV and the PAW files Al_GW, Ca_sv_GW, H and O. The starting structure and the spin came from an earlier search over sites, shapes and spins, in r²SCAN and HSE06 in our DFT code. HSE06 relaxed it at that spin, aiming at forces under 0.05 eV/Å. Each method was then made self-consistent at that one structure and spin, from HSE06's orbitals. The contact term includes VASP's perturbative term for the core's polarisation at O, which VASP finds with a GGA's potential in every method. It leaves out the frozen core's polarisation at Al and Ca. The calculation is scalar-relativistic, with no spin–orbit coupling, and so has no g shift and no orbital term. It has no vibrations either. Nuclear spins, moments and abundances are from EasySpin's table, after Stone (IAEA INDC(NDS)-0658 and 0650).", "lab_check": "For nuclei other than transition-metal guests' own, the method passed its check against 73 measured couplings of 45 centres: HSE06's median error in a coupling's size was 7%, with 65 within 30%. DD-PBE0's was 7%, r²SCAN's 10% and PBEsol's 19%. HSE06's median error in 16 measured quadrupole couplings' sizes was 8%, and 58 of 71 centres had the point group of their source's model. Signs weren't checked, and many of the measured values were read from abstracts or from others' tables. Another 8 measured centres have no finished calculation.", "known_error": "In tests in HSE06 on a few centres, the largest coupling of the atom with the most spin changed by up to 7% in a cell twice as large (5 centres, in SiC, AlN, Si₃N₄ and HfO₂), by up to 3% with a higher cutoff and finer grids (9 centres), and by under 1% when relaxed further (10). In the first two of those tests, weaker couplings changed by up to 11% and 6%. All of those were at the Γ point. For five more centres in smaller cells of InGaZnO₄, In₂O₃ and ZnO, three of them at a mean-value point, the higher cutoff and finer grids changed none by over 4%. In narrower gaps the spin reaches further, and the errors are larger: for Se⁺ in Si, in PBEsol, 512 sites on a mesh changed the nearest Si's coupling by about 20%, and a weaker one by over a factor of two. Each PAW file was tested on a few small radicals or free ions, against all-electron X2C in PySCF in the same functional, with the coupling's operator by our own code. Each isotope below has VASP's error in a for the worst test with s-like spin, and for the worst with pure p or d spin, whose a comes from polarisation alone, where there was such a test. Those errors are percentages of the all-electron HSE06 value, and a positive one lies on the side away from zero. With p or d spin, much of r²SCAN's and PBEsol's difference from HSE06 in a is this error in the core's treatment, so b and the atoms' spins compare the functionals more fairly. The field gradients weren't tested in that way. Quadrupole couplings of B, Zn, Ga, Ge and In may be somewhat off. Searching 61 defects again, with three times the random moves, found a lower state at 7 of their 183 stable charges (4%).", "definitions": "Couplings are for H = S·A·I, with the state's whole spin S, and include the sign of the isotope's magnetic moment. The isotropic part a is the contact term. The axial part b is half of the dipolar principal value of largest size, so an axial tensor has a + 2b along its axis and a − b across it. At g = 2, 28.0 MHz splits a line by 1 mT. Vzz is the electric field gradient's principal value of largest size, and η is |Vxx − Vyy|/|Vzz|. In the methods other than HSE06, b and Vzz are from the principal values whose axes lie nearest to HSE06's. An atom's spin is the net spin, in electrons, of all the space that is nearer to it than to any other atom, so a vacancy's is shared among its neighbours. The parts by angular momentum are those within its PAW sphere, which misses much of a diffuse orbital and can take in some of a neighbour's. Places are in Å from the defect's middle. They and the axes are in the Cartesian frame of the primitive cell below. A small v is a vacancy.", "notes": ["The quadrupole coupling of Al may be somewhat too small, through its PAW file."], "structure_in_HSE06": {"in_words": "One H lies between the sites, with 1 O at 0.99 Å. One Ca lies 0.49 Å from a 6-fold site of Al, with 7 O at 2.08 to 2.89 Å and 1 H at 2.15 Å. Those two atoms are 2.15 Å apart.", "atoms_as_element_x_y_z_spin": ["H 0.11 -0.95 -0.48 0.00", "Ca -0.11 0.95 0.48 0.02", "O 0.68 -0.67 -1.24 0.00", "O -1.05 -0.88 0.84 0.00", "O 1.88 0.60 0.93 0.00", "O -0.98 2.79 0.94 0.38", "Al -0.08 -2.10 -2.25 0.00", "O 1.61 -1.90 0.89 0.00", "O 0.67 2.08 -1.35 0.00", "O -1.70 -2.14 -1.32 0.00", "Al 2.44 -0.64 -0.38 0.00", "O -1.57 0.73 -1.36 0.00", "Al -0.05 -2.08 1.76 0.00", "Al -2.44 -0.64 -0.49 0.00", "O -0.83 4.87 0.75 0.55"]}, "spin_on_all_atoms_by_element": {"HSE06": {"Al": -0.02, "Ca": 0.02, "H": 0.0, "O": 1.0}, "DD-PBE0": {"Al": -0.02, "Ca": 0.01, "H": 0.0, "O": 1.0}, "r²SCAN": {"Al": -0.01, "Ca": 0.02, "H": 0.0, "O": 1.0}, "PBEsol": {"Al": -0.01, "Ca": 0.02, "H": 0.0, "O": 0.99}}, "isotopes": {"⁴³Ca": {"I": "7/2", "γ/2π_MHz/T": -2.869, "Q_barn": -0.0408, "natural_abundance_percent": 0.135, "tests_on_radicals": {"with s-like spin": {"all_electron_a_in_HSE06_MHz": -299, "VASP's_error_percent": {"HSE06": 2, "r²SCAN": 3, "PBEsol": 3}}, "VASP's_error_in_b_in_HSE06_percent": -3}}, "¹H": {"I": "1/2", "γ/2π_MHz/T": 42.577, "natural_abundance_percent": 99.9885, "tests_on_radicals": {"with s-like spin": {"all_electron_a_in_HSE06_MHz": 1440, "VASP's_error_percent": {"HSE06": 0, "r²SCAN": 1, "PBEsol": 0}}}}, "¹⁷O": {"I": "5/2", "γ/2π_MHz/T": -5.774, "Q_barn": -0.0256, "natural_abundance_percent": 0.038, "tests_on_radicals": {"with s-like spin": {"all_electron_a_in_HSE06_MHz": -275, "VASP's_error_percent": {"HSE06": 3, "r²SCAN": 15, "PBEsol": 6}}, "with pure p spin": {"all_electron_a_in_HSE06_MHz": -58.8, "VASP's_error_percent": {"HSE06": 5, "r²SCAN": 69, "PBEsol": 19}}, "VASP's_error_in_b_in_HSE06_percent": 2}}, "²⁷Al": {"I": "5/2", "γ/2π_MHz/T": 11.103, "Q_barn": 0.1466, "natural_abundance_percent": 100.0, "tests_on_radicals": {"with s-like spin": {"all_electron_a_in_HSE06_MHz": 640, "VASP's_error_percent": {"HSE06": -1, "r²SCAN": -5, "PBEsol": 0}}, "with pure p spin": {"all_electron_a_in_HSE06_MHz": -118, "VASP's_error_percent": {"HSE06": 4, "r²SCAN": 11, "PBEsol": -4}}, "VASP's_error_in_b_in_HSE06_percent": 0}}}, "about_the_shells": "No symmetry was imposed on the runs. The approximate point group has those of the crystal's operations that keep the nearby atoms within 0.07 Å (0.2 Å in a flexible network, if its bonds match), and the main spins and their couplings within 15%, in HSE06 or on a mesh if one was run. Spins and tensors are averaged over it, since the supercell and its k-point often have less symmetry than the defect. Where they split like nuclei by more than that, the group found is too low. A shell is the nuclei of one element that lie about as far from the defect's middle and whose principal values match within about 5% of the largest, by symmetry or by chance. Its values are their mean, and its place, neighbours and axis are those of one of them. Only the defect's own atoms, those with the most spin and the most strongly coupled are given, and none that lies nearly as close to the defect's image in the next cell. The values are for one frozen structure, whose spin can be gathered on fewer atoms than ESR finds. A real centre that hops or tunnels between like distortions shows their average, and one on another of the host's sites may differ.", "approximate_point_group": "C1", "shells": [{"nucleus": "⁴³Ca", "count": 1, "role": "the defect's own", "place_Å": "-0.11 0.95 0.48", "from_the_nearest_atom_with_the_most_spin_Å": 3.99, "neighbours": "7 O at 2.08 to 2.89 Å and 1 H at 2.15 Å", "spin_on_each_atom": {"HSE06": 0.016, "DD-PBE0": 0.015, "r²SCAN": 0.017, "PBEsol": 0.019}, "spin_in_its_sphere_in_HSE06": {"s": 0.004, "p": 0.005, "d": 0.011}, "isotropic_a_MHz": {"HSE06": -13.6, "DD-PBE0": -13.8, "r²SCAN": -12.8, "PBEsol": -9.44}, "axial_b_MHz": {"HSE06": -3.31, "DD-PBE0": -3.17, "r²SCAN": -3.52, "PBEsol": -3.87}, "principal_values_in_HSE06_MHz": [-20.3, -10.3, -10.3], "axis_of_b_in_HSE06": "-0.52 0.82 0.24", "quadrupole_coupling_eQVzz/h_MHz": {"HSE06": -5.67, "DD-PBE0": -5.73, "r²SCAN": -5.57, "PBEsol": -5.4}, "η_in_HSE06": 0.11}, {"nucleus": "¹H", "count": 1, "role": "the defect's own", "place_Å": "0.11 -0.95 -0.48", "from_the_nearest_atom_with_the_most_spin_Å": 6.02, "neighbours": "1 O at 0.99 Å and 1 Ca at 2.15 Å", "spin_on_each_atom": {"HSE06": 0.0, "DD-PBE0": 0.0, "r²SCAN": 0.0, "PBEsol": 0.0}, "isotropic_a_MHz": {"HSE06": 0.07, "DD-PBE0": 0.07, "r²SCAN": 0.08, "PBEsol": 0.04}, "axial_b_MHz": {"HSE06": 0.71, "DD-PBE0": 0.71, "r²SCAN": 0.69, "PBEsol": 0.67}, "principal_values_in_HSE06_MHz": [1.5, -0.79, -0.48], "axis_of_b_in_HSE06": "-0.25 0.90 0.36"}, {"nucleus": "¹⁷O", "count": 1, "role": "the one with the most spin in HSE06", "place_Å": "-0.83 4.87 0.75", "neighbours": "4 Al at 1.87 to 2.24 Å and 1 O at 2.10 Å", "spin_on_each_atom": {"HSE06": 0.545, "DD-PBE0": 0.568, "r²SCAN": 0.5, "PBEsol": 0.445}, "spin_in_its_sphere_in_HSE06": {"s": 0.012, "p": 0.467}, "isotropic_a_MHz": {"HSE06": -62.5, "DD-PBE0": -68.8, "r²SCAN": -85.9, "PBEsol": -38.1}, "core's_part_of_a_in_HSE06_MHz": 75.6, "axial_b_MHz": {"HSE06": -89.7, "DD-PBE0": -93.4, "r²SCAN": -82.8, "PBEsol": -71.7}, "principal_values_in_HSE06_MHz": [-242, 27.4, 27.1], "axis_of_b_in_HSE06": "0.09 0.92 -0.39", "quadrupole_coupling_eQVzz/h_MHz": {"HSE06": -9.1, "DD-PBE0": -9.61, "r²SCAN": -8.07, "PBEsol": -6.72}, "η_in_HSE06": 0.36}, {"nucleus": "¹⁷O", "count": 1, "place_Å": "-0.98 2.79 0.94", "from_the_nearest_atom_with_the_most_spin_Å": 2.1, "neighbours": "3 Al at 1.85 to 1.94 Å, 1 Ca at 2.08 Å and 1 O at 2.10 Å", "spin_on_each_atom": {"HSE06": 0.375, "DD-PBE0": 0.373, "r²SCAN": 0.365, "PBEsol": 0.341}, "spin_in_its_sphere_in_HSE06": {"s": 0.012, "p": 0.325}, "isotropic_a_MHz": {"HSE06": -80.8, "DD-PBE0": -86.6, "r²SCAN": -92.3, "PBEsol": -58.7}, "core's_part_of_a_in_HSE06_MHz": 52.7, "axial_b_MHz": {"HSE06": -63.6, "DD-PBE0": -63.6, "r²SCAN": -61.6, "PBEsol": -55.5}, "principal_values_in_HSE06_MHz": [-208, -17.5, -17.0], "axis_of_b_in_HSE06": "-0.15 0.99 -0.01", "quadrupole_coupling_eQVzz/h_MHz": {"HSE06": -5.58, "DD-PBE0": -5.63, "r²SCAN": -5.16, "PBEsol": -4.43}, "η_in_HSE06": 0.26}, {"nucleus": "²⁷Al", "count": 1, "place_Å": "-0.01 3.51 2.34", "from_the_nearest_atom_with_the_most_spin_Å": 2.24, "neighbours": "6 O at 1.79 to 2.24 Å", "spin_on_each_atom": {"HSE06": -0.007, "DD-PBE0": -0.008, "r²SCAN": -0.005, "PBEsol": -0.002}, "spin_in_its_sphere_in_HSE06": {"s": -0.002, "p": -0.004, "d": -0.001}, "isotropic_a_MHz": {"HSE06": -21.1, "DD-PBE0": -23.4, "r²SCAN": -17.0, "PBEsol": -13.4}, "axial_b_MHz": {"HSE06": 0.42, "DD-PBE0": 0.44, "r²SCAN": 0.38, "PBEsol": -0.02}, "principal_values_in_HSE06_MHz": [-21.8, -21.3, -20.3], "axis_of_b_in_HSE06": "0.49 0.57 0.66", "quadrupole_coupling_eQVzz/h_MHz": {"HSE06": -7.72, "DD-PBE0": -7.76, "r²SCAN": -7.58, "PBEsol": -7.68}, "η_in_HSE06": 0.74}, {"nucleus": "²⁷Al", "count": 1, "place_Å": "-0.05 3.56 -0.57", "from_the_nearest_atom_with_the_most_spin_Å": 2.01, "neighbours": "6 O at 1.79 to 2.03 Å", "spin_on_each_atom": {"HSE06": -0.007, "DD-PBE0": -0.008, "r²SCAN": -0.006, "PBEsol": -0.005}, "spin_in_its_sphere_in_HSE06": {"s": -0.002, "p": -0.003, "d": -0.002}, "isotropic_a_MHz": {"HSE06": -13.4, "DD-PBE0": -14.2, "r²SCAN": -11.9, "PBEsol": -11.5}, "axial_b_MHz": {"HSE06": 0.62, "DD-PBE0": 0.58, "r²SCAN": 0.63, "PBEsol": 0.67}, "principal_values_in_HSE06_MHz": [-14.5, -13.5, -12.1], "axis_of_b_in_HSE06": "-0.54 0.20 0.82", "quadrupole_coupling_eQVzz/h_MHz": {"HSE06": 5.07, "DD-PBE0": 5.12, "r²SCAN": 4.88, "PBEsol": 4.91}, "η_in_HSE06": 0.65}, {"nucleus": "¹⁷O", "count": 1, "place_Å": "-1.72 6.14 -1.30", "from_the_nearest_atom_with_the_most_spin_Å": 2.58, "neighbours": "4 Al at 1.86 to 1.99 Å", "spin_on_each_atom": {"HSE06": 0.027, "DD-PBE0": 0.023, "r²SCAN": 0.04, "PBEsol": 0.05}, "spin_in_its_sphere_in_HSE06": {"s": 0.001, "p": 0.024}, "isotropic_a_MHz": {"HSE06": -3.94, "DD-PBE0": -4.16, "r²SCAN": -5.93, "PBEsol": -2.87}, "core's_part_of_a_in_HSE06_MHz": 4.0, "axial_b_MHz": {"HSE06": -5.09, "DD-PBE0": -4.48, "r²SCAN": -7.08, "PBEsol": -8.25}, "principal_values_in_HSE06_MHz": [-14.1, 1.17, 1.14], "axis_of_b_in_HSE06": "0.43 -0.48 0.77", "quadrupole_coupling_eQVzz/h_MHz": {"HSE06": 2.17, "DD-PBE0": 2.24, "r²SCAN": 1.87, "PBEsol": 1.72}, "η_in_HSE06": 0.54}, {"nucleus": "²⁷Al", "count": 1, "place_Å": "-2.52 4.89 -0.03", "from_the_nearest_atom_with_the_most_spin_Å": 1.87, "neighbours": "6 O at 1.85 to 1.98 Å", "spin_on_each_atom": {"HSE06": -0.005, "DD-PBE0": -0.005, "r²SCAN": -0.005, "PBEsol": -0.004}, "spin_in_its_sphere_in_HSE06": {"s": -0.001, "p": -0.003, "d": -0.001}, "isotropic_a_MHz": {"HSE06": -12.8, "DD-PBE0": -13.5, "r²SCAN": -12.2, "PBEsol": -10.5}, "axial_b_MHz": {"HSE06": 0.79, "DD-PBE0": 0.79, "r²SCAN": 0.68, "PBEsol": 0.65}, "principal_values_in_HSE06_MHz": [-13.9, -13.2, -11.2], "axis_of_b_in_HSE06": "0.88 -0.24 0.41", "quadrupole_coupling_eQVzz/h_MHz": {"HSE06": -1.4, "DD-PBE0": -1.38, "r²SCAN": -1.45, "PBEsol": -1.64}, "η_in_HSE06": 0.8}], "agreement_between_methods": {"about": "Each is against HSE06. The overlap is 1 − Σ|s − s′|/Σ(|s| + |s′|) over all atoms, and is 1 where their spins are the same. The counts and the mean are over the shells above that have a principal value of 5 MHz or more in HSE06, and the mean is of the changes' sizes, in the principal value whose axis lies nearest to that of HSE06's largest.", "DD-PBE0": {"overlap_of_the_atoms'_spins": 0.98, "shells_with_the_same_sign_of_a": "7 of 7", "same_strongest_shell": true, "mean_change_in_the_largest_principal_value_percent": 5}, "r²SCAN": {"overlap_of_the_atoms'_spins": 0.94, "shells_with_the_same_sign_of_a": "7 of 7", "same_strongest_shell": true, "mean_change_in_the_largest_principal_value_percent": 12}, "PBEsol": {"overlap_of_the_atoms'_spins": 0.87, "shells_with_the_same_sign_of_a": "7 of 7", "same_strongest_shell": true, "mean_change_in_the_largest_principal_value_percent": 23}}, "host_crystal": {"space_group": "R-3c", "primitive_cell_Å": ["-4.7596 0.0000 0.0000", "2.3798 -4.1219 0.0000", "-2.3798 1.3740 4.3321"], "supercell_matrix": [[-2, -3, -1], [0, 2, -1], [3, 0, -1]], "nearest_image_Å": 12.7}, "run_times": ["a rough start in PBEsol or PBEsol+U, an HSE06 relaxation, and the couplings in HSE06 and then in the three other methods, in VASP (191 atoms): 5,254 s on 16 vCPUs (AMD EPYC)."]}